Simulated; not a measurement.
{"formula": "SrMgAgZn2", "space_group": "Imm2", "property": "Bader charges", "method": {"name": "r²SCAN, with Bader's analysis of the density", "program": "our DFT code", "known_error": "In our tests on over 100 crystals, our DFT code's and VASP's mean charges of an element differed by 0.01 e in the median, and by about 0.3 e at most, in perchlorates, where our DFT code's match a calculation with all the electrons."}, "notes": ["Sites are numbered by element in the order of the structure's list, and are given only where an element's atoms differ by 0.05 e or more.", "A Bader charge is not an oxidation state: in a salt it's usually smaller, and in an alloy it also counts how the atoms share the space.", "Our own script averages the atoms' charges, and gives any maximum of the density on a bond between two like atoms of a non-metal or metalloid to those atoms.", "Electrons between the atoms, as in an electride, count as an atom's unless the density has a maximum there."], "structure": {"cell": {"a": 4.25, "b": 4.368, "c": 12.056}, "sites": [["Sr", "2a", 0, 0, 0], ["Mg", "2b", 0, 0.5, 0.2521], ["Ag", "2a", 0, 0, 0.6097], ["Zn", "2a", 0, 0, 0.3882], ["Zn", "2b", 0, 0.5, 0.754]], "relaxed_in": "r²SCAN", "starting_structure": "a calculated one from the Alexandria database"}, "values": {"mean_charges_e": {"Sr": 1.36, "Mg": 1.38, "Ag": -1.27, "Zn": -0.74}, "charges_of_unlike_sites_e": {"Zn1": -0.99, "Zn2": -0.48}, "mean_basin_volumes_Å3": {"Sr": 20.2, "Mg": 8.5, "Ag": 31.6, "Zn": 25.8}}, "ground_state": {"method": "r²SCAN", "program": "our DFT code", "energy_above_hull_meV_per_atom": 44, "magnetic_order": "none"}, "run_times": {"this_property": ["Our DFT code, r²SCAN single point with Bader charges (5 atoms, 768 k-points): 29 s on 4 vCPUs (AMD EPYC)."]}}